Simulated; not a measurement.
{"formula": "Sc2WCo5B2", "space_group": "P4/mbm", "property": "electric field gradients and quadrupole couplings", "method": {"name": "r²SCAN", "program": "dft", "known_error": "In our tests on 74 crystals, none a known magnet or with a U, 83 quadrupole couplings lay typically 10% from the measured ones, but small ones can be far off, and in four salts with nearly degenerate d orbitals Fe's Mössbauer splittings were mostly 1.6 to 3 times too large."}, "notes": ["The gradients are for atoms at rest. Vzz is the tensor's principal value of largest size. A coupling is the size of eQVzz/h, for the isotope's tabulated quadrupole moment Q (Stone, IAEA, INDC(NDS)-0833, 2021). A site's number counts its element's sites in the structure's order.", "Spin–orbit coupling is left out, which can move the gradients at and beside W. In our tests it moved some heavy elements' by next to nothing, and Bi's in Bi₂Se₃ by over half.", "We haven't compared a gradient at W with measurement, so the known error doesn't cover it.", "The gradients are those of the magnetic state, whose order, uneven filling of the orbitals or slight distortion can give a site a gradient or an asymmetry that the structure's symmetry forbids. Where it makes a site's atoms differ, the largest is given. An NQR line leaves out the hyperfine field of that order, which would split it.", "The remaining notes are on the crystal's structure and ground state.", "r²SCAN puts the magnetic metals Cr, Fe and Co too low in energy beside many of their compounds, so one that has been made can seem unstable, most of all where that element is among its competing phases.", "r²SCAN can give a metal moments that are too large, or that the real one lacks, and can choose the wrong order."], "caution": "Some of these results are doubtful; see the notes after them.", "structure": {"cell": {"a": 8.886, "c": 2.917}, "sites": [["Sc", "4g", 0.1766, 0.6766, 0], ["W", "2a", 0, 0, 0], ["Co", "2c", 0, 0.5, 0.5], ["Co", "8j", 0.0675, 0.2242, 0.5], ["B", "4g", 0.3822, 0.8822, 0]], "relaxed_in": "r²SCAN", "starting_structure": "a calculated one from the Alexandria database"}, "values": {"sites": {"Sc": {"Vzz_1e21_V_per_m2": 2.63, "asymmetry": 0.26, "isotope": "45Sc", "quadrupole_coupling_size_MHz": 14.0, "highest_NQR_line_MHz": 2.97}, "W": {"Vzz_1e21_V_per_m2": -14.6, "asymmetry": 0.0}, "Co1": {"Vzz_1e21_V_per_m2": 5.02, "asymmetry": 0.46, "isotope": "59Co", "quadrupole_coupling_size_MHz": 51.0, "highest_NQR_line_MHz": 10.7}, "Co2": {"Vzz_1e21_V_per_m2": 1.61, "asymmetry": 0.78, "isotope": "59Co", "quadrupole_coupling_size_MHz": 16.3, "highest_NQR_line_MHz": 3.27}, "B": {"Vzz_1e21_V_per_m2": -0.15, "asymmetry": 0.55, "Vzz_axis": "along c", "isotope": "11B", "quadrupole_coupling_size_MHz": 0.144, "highest_NQR_line_MHz": 0.075}}}, "ground_state": {"method": "r²SCAN", "program": "dft", "energy_above_hull_meV_per_atom": 27, "magnetic_order": "ferromagnetic", "kind_of_order_is_decided_in_this_method": false}, "notes_on_the_results": {"notes": ["By Löwdin's projections, B's p orbital along the axis of Vzz holds 0.94 electrons, and the two across it 0.97 each on average. These counts move charge from anions to cations, so they compare only between sites with like neighbours, and to about 0.03 electron. In our tests an imbalance of under 0.2 electron followed the gradient poorly.", "At Sc, W, Co1 and Co2, a coarser mesh of k-points may change the gradient by up to a quarter, or by 0.04 × 10²¹ V/m² where it is small.", "The remaining notes are on the crystal's structure and ground state.", "The magnetic order is undecided, since the lowest states are too close to rank with confidence."]}, "run_times": {"this_property": ["r²SCAN single point with electric field gradients, 2 runs (20 atoms, spin-polarised): 91 s (384 k-points) and 3.0 min (750 k-points) on 16 vCPUs (Intel Xeon).", "r²SCAN single point (20 atoms, 384 k-points, spin-polarised): 2.3 min on 16 vCPUs (Intel Xeon).", "Together these used 1.8 vCPU-hours."]}}